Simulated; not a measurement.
{"formula": "Ba2CoTeO6", "space_group": "C2/m", "property": "relaxed structure and formation energy", "method": {"name": "r²SCAN+U (U = 2.3 eV on Co)", "program": "dft", "known_error": "On oxides and halides with a U in our tests, it missed measured formation enthalpies by 0.03 eV per atom and volumes by 1% on average. Its competing phases and elements may have used any of our builds. Put on one zero, their energies agreed within 0.13 meV per atom in nine of ten, but about one magnetic run in fifty ended in another state."}, "notes": ["A learned potential took the relaxation's first steps, and DFT finished it. No distortion of lower symmetry was looked for, except any that an order of spins or orbitals brings, so the crystal may be unstable against one.", "The values with spin–orbit coupling rest on a further run, with no atom moved and the spins started along c. All the others leave it out.", "The hull is built from a list of measured and predicted phases of these elements, in the same method. Most of those were relaxed by a learned potential and then loosely by DFT, which in a few left the potential's cell as it was.", "The energies of the metals with a U, and of O₂, F₂ and Cl₂, each have a shift that is fitted to measured formation enthalpies.", "A label such as Ba1 counts that element's sites, in the structure's order.", "The formation energy is relative to bcc Ba, Co's fitted energy, trigonal Te and O₂'s fitted energy.", "Its gap is called direct or indirect in the zone of the magnetic cell, which is twice as large as the crystal's primitive cell and folds its bands.", "In our tests on oxides, the gap in r²SCAN with a U missed measured ones by 0.5 eV on average, and was about as often too wide as too narrow.", "r²SCAN+U can choose the wrong magnetic order, or give one to a crystal that really has none.", "With a U, an order of the d orbitals can distort a crystal far more than it really does."], "caution": "Some of these results are doubtful; see the notes after them.", "structure": {"cell": {"a": 10.09, "b": 5.801, "c": 14.312, "beta": 90.14}, "sites": [["Ba", "4i", 0.0008, 0, 0.7508], ["Ba", "4i", 0.3303, 0, 0.3998], ["Ba", "4i", 0.3334, 0, 0.0887], ["Co", "2a", 0, 0, 0], ["Co", "4i", 0.3359, 0, 0.6487], ["Te", "2c", 0, 0, 0.5], ["Te", "4i", 0.3334, 0, 0.8403], ["O", "4i", 0.1601, 0, 0.5738], ["O", "4i", 0.1739, 0, 0.9141], ["O", "4i", 0.4857, 0, 0.7577], ["O", "8j", 0.073, 0.2343, 0.4195], ["O", "8j", 0.0884, 0.2611, 0.084], ["O", "8j", 0.2416, 0.2716, 0.2445]], "relaxed_in": "r²SCAN+U (U = 2.3 eV on Co)", "before_relaxation": {"source": "a calculated one from the Open Quantum Materials Database", "space_group": "P-3m1", "cell": {"a": 5.804, "c": 14.272}, "sites": [["Ba", "2c", 0, 0, 0.249], ["Ba", "2d", "1/3", "2/3", 0.0883], ["Ba", "2d", "1/3", "2/3", 0.3992], ["Co", "1a", 0, 0, 0], ["Co", "2d", "1/3", "2/3", 0.6467], ["Te", "1b", 0, 0, 0.5], ["Te", "2d", "1/3", "2/3", 0.8389], ["O", "6i", 0.1574, 0.8426, 0.58], ["O", "6i", 0.1729, 0.8271, 0.9152], ["O", "6i", 0.4874, 0.5126, 0.7546]]}}, "values": {"formation_energy_eV_per_atom": -2.221, "energy_above_hull_meV_per_atom": 0, "band_gap_eV": 2.56, "gap_is_direct": true, "least_direct_gap_eV": 2.56, "density_g_per_cm3": 6.63, "volume_Å3_per_atom": 13.96, "magnetic_order": "antiferromagnetic", "kind_of_order_is_decided_in_this_method": true, "net_moment_μB_per_formula_unit": 0.0, "formation_energy_with_spin_orbit_eV_per_atom": -2.214, "band_gap_with_spin_orbit_eV": 2.56, "dimensions_of_bonding": 3, "is_polar": false, "nearest_neighbours_Å": {"Te–O": 1.93, "Co–O": 2.04, "Ba–O": 2.85}, "neighbours": {"Ba1 and Ba3": "12 O at 2.85 to 3.00 Å", "Ba2": "12 O at 2.87 to 3.16 Å [BaO₁₂ cuboctahedron]", "Co1 and Co2": "6 O at 2.04 to 2.17 Å [CoO₆ octahedron, angles 75 to 98°]", "Te1 and Te2": "6 O at 1.93 to 1.95 Å [TeO₆ octahedron, angles 86 to 92°]", "O1, O2, O3, O4, O5 and O6": "1 Te at 1.93 to 1.95 Å, 1 Co at 2.04 to 2.17 Å (Te–O–Co 83 to 179°) and 4 Ba at 2.85 to 3.16 Å"}, "shortest_distances_of_other_pairs_Å": {"Ba–Co": 3.42, "Ba–Ba": 3.97}, "lowest_mixture_of_other_formulas": [{"formula": "Ba3TeO6", "space_group": "P-1", "share_of_atoms": 0.444, "formation_energy_eV_per_atom": -2.586, "structure_is_by_analogy": true}, {"formula": "Co3O4", "space_group": "Fd-3m", "share_of_atoms": 0.233, "formation_energy_eV_per_atom": -1.309, "structure_is_from": "the Materials Project"}, {"formula": "BaTeO3", "space_group": "P2_1/m", "share_of_atoms": 0.167, "formation_energy_eV_per_atom": -2.186, "structure_is_from": "the Materials Project"}, {"formula": "Ba3Te2O9", "space_group": "P6_3/mmc", "share_of_atoms": 0.156, "formation_energy_eV_per_atom": -2.252, "structure_is_from": "the Materials Project"}], "energy_above_that_mixture_meV_per_atom": -52}, "notes_on_the_results": {"notes": ["The crystal's relaxation began in space group P-3m1 with 30 atoms in the primitive cell, and didn't keep that symmetry.", "Through its 12 O, Ba1 shares faces with 6 Ba, 4 Co and 4 Te, and corners with 12 Ba. Through its 12 O, Ba2 shares faces with 7 Ba, 4 Co and 3 Te, and corners with 9 Ba and 3 Te. Through its 12 O, Ba3 shares faces with 7 Ba, 3 Co and 4 Te, and corners with 9 Ba and 3 Co. Through its 6 O, Co1 shares faces with 8 Ba, and corners with 6 Te. Through its 6 O, Co2 shares faces with 7 Ba and 1 Te, and corners with 3 Ba and 3 Te. Through its 6 O, Te1 shares faces with 8 Ba, and corners with 6 Co. Through its 6 O, Te2 shares faces with 7 Ba and 1 Co, and corners with 3 Ba and 3 Co.", "Another structure of this formula, one from OQMD in space group P-3m1, lies 1 meV per atom above the crystal, which counts as a tie, and has nearly the same volume.", "Occupations of the d shells' natural orbitals, out of 1 for each spin, with U = 2.3 eV on Co: Co1, majority 1.00 × 3, 0.99 × 2 and minority 0.99 × 2, 0.10, 0.09, 0.05; Co2, majority 1.00 × 2, 0.99 × 3 and minority 0.99 × 2, 0.12 × 2, 0.05.", "The electrons with a U may settle in several states, and this is the lowest that a search found in this cell. The orbitals with a U have less symmetry than the starting structure, and the atoms were free to follow."]}, "run_times": {"relaxation_and_ground_state": ["The learned potential PET-OMat, first guess at the structure, which DFT may not use (30 atoms): 12 s on 4 vCPUs (AMD EPYC).", "r²SCAN+U single point, 5 runs (30 atoms, 36 k-points, spin-polarised): 1.8 to 6.0 min each on 4 vCPUs, summing to 19 min.", "r²SCAN+U search for the lowest filling of the orbitals, 3 runs (spin-polarised, light settings): from 88 s (60 atoms, 4 k-points) to 9.9 min (30 atoms, 9 k-points) on 4 vCPUs, summing to 18 min.", "r²SCAN+U single point, 2 runs (spin-polarised): 16 s (30 atoms, 36 k-points) and 51 s (60 atoms, 60 k-points) on 16 vCPUs (AMD EPYC).", "r²SCAN+U single point, 6 runs (spin-polarised): from 29 s (30 atoms, 24 k-points) to 3.2 min (30 atoms, 36 k-points) on 4 vCPUs, summing to 8.4 min.", "r²SCAN+U single point (60 atoms, 8 k-points, spin-polarised, light settings): 4 s on one H100 GPU.", "r²SCAN+U relaxation, 2 runs (30 atoms, spin-polarised, 7 steps): 35 s (36 k-points) and 48 s (24 k-points) on 16 vCPUs (AMD EPYC).", "r²SCAN+U relaxation, 2 runs (30 atoms, spin-polarised): 5 s (120 k-points, 2 steps) and 7 s (24 k-points, 8 steps) on one H100 GPU.", "r²SCAN+U single point (30 atoms, 24 k-points, light settings): 18 s on 4 vCPUs (AMD EPYC).", "r²SCAN+U single point, 17 runs (spin-polarised, light settings): from 11 s (30 atoms, 24 k-points) to 29 s (60 atoms, 18 k-points) on 16 vCPUs (AMD EPYC), summing to 5.3 min.", "r²SCAN+U single point with band energies, 2 runs (60 atoms, spin-polarised): 38 s (8 k-points, bands at 10 k-points) and 1.9 min (60 k-points, bands at 45 k-points) on 16 vCPUs.", "r²SCAN+U single point with band energies (60 atoms, 60 k-points, bands at 20 k-points, spin-polarised): 5 s on one H100 GPU.", "r²SCAN+U+SOC single point with band energies (60 atoms, 8 k-points, bands at 10 k-points): 13 min on 32 vCPUs (AMD EPYC).", "Together these used 13 vCPU-hours and 20 s of an H100."]}}